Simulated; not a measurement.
{"formula": "Li2MgSi", "space_group": "P-43m", "property": "dielectric response", "method": {"name": "r²SCAN perturbation theory, at 0 K", "program": "dft", "known_error": "In our tests against measurements, in r²SCAN, electronic permittivities of main-group and closed-shell compounds were typically 4% too high (65 crystals), and static ones from 20 to 40 were 16% off (20, mostly measured at room temperature)."}, "notes": ["In our tests on crystals that have gaps under 1.5 eV and no Pb or Bi, the electronic permittivity was up to 40% off.", "The indices and the reflectance, at normal incidence, hold well below the gap and above the vibrations, and the polarisability is by Clausius and Mossotti's relation.", "Tensors have x along a and y in the plane of a and b, and a Born tensor is that of the atom at its site's listed position, with a row for each direction of the field. An element's sites are numbered in the structure's order.", "The listed frequencies are harmonic, at Γ and transverse, with each degenerate set given once. Stability away from Γ wasn't calculated.", "The static permittivity is for a cell that keeps its shape, so it leaves out any part from a piezoelectric strain.", "The remaining notes are on the crystal's structure and ground state.", "A real form can lie above another if it is made at high pressure or temperature. DFT can also misrank two forms, as r²SCAN puts rutile above anatase, and hcp Co above bcc."], "caution": "Some of these results are doubtful; see the notes after them.", "structure": {"cell": {"a": 6.348}, "sites": [["Li", "1a", 0, 0, 0], ["Li", "3d", 0.5, 0, 0], ["Li", "4e", 0.227, 0.227, 0.227], ["Mg", "1b", 0.5, 0.5, 0.5], ["Mg", "3c", 0, 0.5, 0.5], ["Si", "4e", 0.7526, 0.7526, 0.7526]], "relaxed_in": "r²SCAN", "starting_structure": "a calculated one from the Materials Project"}, "values": {"static_permittivity": 26.8, "electronic_permittivity": 14.6, "ionic_permittivity": 12.2, "refractive_index": 3.82, "principal_refractive_indices": [3.819, 3.819, 3.819], "birefringence": 0.0, "reflectance_below_the_gap": 0.342, "electronic_polarisability_Å3_per_formula_unit": 12.5, "static_permittivity_tensor": [[26.8, 0, 0], [0, 26.8, 0], [0, 0, 26.8]], "electronic_permittivity_tensor": [[14.6, 0, 0], [0, 14.6, 0], [0, 0, 14.6]], "born_charges_e": [{"site": "Li1", "mean": 0.67}, {"site": "Li2", "mean": 0.66, "tensor": [[0.4, 0, 0], [0, 0.8, 0], [0, 0, 0.8]]}, {"site": "Li3", "mean": 1.35, "tensor": [[1.35, -0.02, -0.02], [-0.02, 1.35, -0.02], [-0.02, -0.02, 1.35]]}, {"site": "Mg1", "mean": 1.29}, {"site": "Mg2", "mean": 1.41, "tensor": [[1.94, 0, 0], [0, 1.15, 0], [0, 0, 1.15]]}, {"site": "Si", "mean": -3.4, "tensor": [[-3.4, 0.03, 0.03], [0.03, -3.4, 0.03], [0.03, 0.03, -3.4]]}], "infrared_active_frequencies_cm-1": [106, 201, 225, 241, 279, 302, 367, 377, 425], "permittivity_that_each_adds": [0.0, 0.29, 11.5, 0.06, 0.27, 0.01, 0.02, 0.09, 0.01], "other_optical_frequencies_cm-1": [99, 221, 230, 244, 249, 291, 292, 384], "highest_polar_longitudinal_frequency_cm-1": 425}, "ground_state": {"method": "r²SCAN", "program": "dft", "energy_above_hull_meV_per_atom": 7, "magnetic_order": "none"}, "notes_on_the_results": {"notes": ["The k-mesh may be coarse for the vibrations. It wasn't refined further, since a small error in their forces would change the static permittivity by under 4%.", "The least direct gap is only 0.46 eV in r²SCAN, whose gaps are usually too narrow, so the electronic permittivity and the figures that grow with it may be too large. In our tests r²SCAN's ε∞ was 7% above measurement in GaAs, but 29% in Cu₂O, whose band edge has d states.", "Of the 12.2 that the ions add to the mean permittivity, 11.5 comes from the vibration at 225 cm⁻¹ (kinetic energy 49% Li and 42% Si). The lowest vibration that adds 0.1 or more is at 201 cm⁻¹ (84% Mg and 13% Li), and adds 0.29. The polar vibrations' mean frequency, weighted by what each adds and taken over inverse squares, is 226 cm⁻¹.", "The lowest optical vibration's kinetic energy is 39% Li, 34% Mg and 26% Si, and the highest one's 99% Li.", "The remaining notes are on the crystal's structure and ground state.", "The crystal lies 7 meV per atom above another structure of this formula, one from our own calculations in space group P6_3mc.", "In r²SCAN, a gap as narrow as this crystal's is often half the real one, or less."]}, "run_times": {"this_property": ["r²SCAN DFPT Γ-point phonons, permittivity and Born charges with their ground state (16 atoms, 256 k-points, 18×18×18 k-mesh for the density and further k-points of its own for the field's response): 80 s on 16 vCPUs (AMD EPYC)."]}}